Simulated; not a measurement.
{"material": "amorphous SiO₂/largely crystalline HfO₂ with an oxide layer of 75% Ge and 25% Sr", "family": "dipole layers between amorphous silica and largely crystalline hafnia", "design": {"dopant": "Ge", "codopant": "Sr", "share": 25}, "added_cations_1e14_per_cm2": {"Ge": 5.44, "Sr": 1.81}, "method": "Learned potentials made this structure. NEP89 quenched the two films, and PET-MAD relaxed them, and then, with every mass set to 25 u, melted the middle of the stack at 5000 K, held it at 3200 K for 4.5 ps, cooled it to 1400 K in 9 ps and then to 100 K, and relaxed it. r²SCAN at 500 eV (PAW, Γ point, dipole correction) then relaxed it for up to 12 steps, towards 0.12 eV/Å. Atoms tagged 0 stayed where the potentials put them, and those tagged 2 moved as one body. The undoped stacks' and crystalline oxides' values were calculated beforehand in the DFT code, with the same PAW files. A threshold shift is the vacuum step of a blank, which is the same stack with a layer of HfO₂, less this stack's.", "check_against_measurements": "This method missed its check: for six elements, differences between mean shifts were 0.32 V off, where 0.25 was allowed and predicting no change gives 0.44. That supports a large change's direction, and not its size. The other quantities are unchecked. No measured shift was compared for Ge. Measured with Sr alone, in other stacks: the most negative of five caps of unknown dose (Kirsch et al., Applied Physics Letters, 2008), whose shifts were 0.25 to 0.6 V in size (Sivasubramani et al., VLSI Symposium 2007).", "limits": "There is no silicon channel, gate metal or fixed charge, and the layer was put at the interface by hand. The potentials have no explicit long-range electrostatics. PET-MAD's energies favour large dipoles more than r²SCAN's do, so it probably exaggerates differences between layers. The slab's free faces can set its gap. The melt's height is fixed by an assumed volume for each oxide, which the added thickness mostly repeats.", "note": "This is one small glass. Its step scatters from glass to glass by 0.6 to 1.2 V, depending on the layer, so only the mean of many is a prediction. A state's shares are as the DFT code divides it among the atoms, and another division would give other shares.", "zero_of_the_shifts": "The blank only adds HfO₂ to HfO₂, which should shift nothing, yet its vacuum step lies 0.26 ± 0.05 V from that of the stack with no layer, for an unknown cause. So the zero of these shifts is unsure by about that much, and those from the blank were mostly more negative than the measured ones.", "threshold_shift_of_all_cells_V": {"mean": -0.5, "standard_error": 0.07, "cells": 128, "mean_from_the_stack_with_no_layer": -0.235}, "r2SCAN": {"vacuum_step_hafnia_less_silica_eV": -1.114, "slab_gap_eV": 2.417, "highest_filled_state_shares": {"O": 0.55, "Si": 0.03, "Hf": 0.0, "Sr": 0.0, "Ge": 0.42}, "lowest_empty_state_shares": {"O": 0.94, "Si": 0.0, "Hf": 0.06, "Sr": 0.0, "Ge": 0.0}, "threshold_shift_V": -0.411, "largest_force_left_eV_per_angstrom": 2.711, "dopants": {"Ge": {"effective_coordination_number": 3.63, "oxygen_bond_angstrom": 1.771, "share_of_its_oxygens_on_Si": 0.47, "share_of_its_oxygens_on_Hf": 0.26}, "Sr": {"effective_coordination_number": 3.74, "oxygen_bond_angstrom": 2.494, "share_of_its_oxygens_on_Si": 0.1, "share_of_its_oxygens_on_Hf": 0.6}}, "Si_O_Si_bridges": 43, "oxygens_on_one_Si": 10, "O_O_bonds": 1}, "structure_from_the_learned_potentials": {"cell_angstrom": [10.5, 10.5, 29.0], "elements": "O Si Si O O O Si O O O O Si O Si Si O Si Si O O O Si Si O O O O O O O O O Si O O O Si Si O O O Si O O O O Si O Si O Si O O O O Si O O Si Si O O Si Si O O Si O Si O O O Hf O O Hf O O Hf O O O Hf Hf Hf O O Hf O O Hf O O Hf O O O Hf O O O O O O Hf Hf O O O O O O O O O O O Hf Hf O O O O O O Hf Hf O O Hf O O Hf Hf Hf O O O O Hf O Hf Hf Hf Sr Sr O Ge Ge O Ge Ge O O Ge Ge O O O O O O O O O O", "tags": "1101111001111010111110111011011110010100000000110000011001111100100100001221221122211221221112221111111221112112122212211121221222112222211112211111111111111111111111", "positions_angstrom": [[1.517, 1.848, 13.714], [1.933, 8.303, 9.318], [0.545, 3.571, 8.775], [9.434, 1.555, 13.447], [0.196, 4.559, 9.957], [7.412, 2.543, 12.03], [2.86, 0.949, 13.462], [4.433, 6.752, 5.188], [5.133, 9.379, 5.684], [8.062, 9.33, 10.052], [4.842, 5.488, 9.408], [9.76, 5.593, 10.718], [7.595, 10.427, 12.431], [8.955, 9.348, 6.825], [7.059, 6.545, 13.102], [5.259, 4.156, 5.244], [0.318, 8.091, 11.742], [8.014, 9.035, 11.648], [1.495, 8.71, 12.562], [1.596, 2.465, 9.332], [8.843, 4.655, 11.628], [8.358, 6.497, 8.078], [3.89, 9.899, 11.113], [6.337, 3.829, 17.815], [5.309, 10.369, 10.486], [4.256, 7.725, 7.625], [8.926, 6.452, 9.602], [0.1, 6.483, 11.755], [6.817, 6.023, 8.002], [4.148, 1.828, 13.878], [9.495, 8.834, 12.246], [7.264, 7.631, 11.892], [5.624, 0.923, 9.284], [9.848, 2.943, 7.801], [9.446, 10.3, 8.039], [4.177, 8.778, 12.219], [4.066, 5.213, 5.622], [0.087, 2.315, 14.371], [5.896, 3.523, 7.654], [5.955, 1.586, 5.729], [10.474, 4.151, 5.511], [6.244, 3.152, 6.108], [1.408, 8.662, 7.862], [2.59, 8.597, 5.621], [10.284, 9.016, 5.899], [8.441, 7.936, 7.398], [7.35, 4.082, 11.537], [9.279, 1.044, 10.716], [6.064, 0.06, 6.342], [7.864, 3.404, 5.922], [1.165, 8.214, 6.328], [2.559, 4.74, 5.174], [1.379, 4.453, 7.678], [7.252, 1.192, 9.207], [10.419, 3.95, 14.211], [1.242, 4.994, 6.126], [0.971, 6.608, 6.157], [2.574, 6.784, 9.283], [8.468, 1.302, 12.157], [8.581, 0.252, 9.425], [4.544, 2.104, 9.504], [6.933, 4.122, 9.971], [9.262, 3.897, 6.586], [3.867, 6.323, 8.415], [3.004, 9.37, 9.862], [5.434, 0.229, 7.842], [4.122, 8.143, 6.027], [0.58, 8.393, 10.173], [6.134, 4.733, 8.716], [9.126, 5.378, 7.228], [7.634, 10.082, 6.185], [3.843, 5.244, 7.221], [3.527, 2.07, 18.412], [5.519, 7.601, 22.009], [5.517, 10.324, 21.815], [0.2, 1.917, 18.001], [9.018, 7.6, 22.007], [7.27, 5.114, 23.77], [0.019, 7.7, 17.342], [8.271, 4.482, 16.003], [9.021, 10.324, 21.816], [0.268, 2.674, 23.82], [9.018, 3.822, 23.397], [8.974, 5.037, 19.653], [7.404, 2.274, 18.707], [3.767, 5.115, 23.77], [9.016, 2.35, 22.007], [3.764, 7.579, 18.327], [3.767, 7.923, 23.822], [7.268, 2.673, 23.826], [9.019, 10.037, 19.684], [0.186, 1.013, 20.015], [0.014, 1.945, 15.949], [9.02, 9.071, 23.399], [0.269, 7.923, 23.822], [0.269, 10.365, 23.773], [8.854, 8.828, 18.017], [2.185, 4.945, 19.582], [5.371, 5.278, 15.588], [3.943, 2.351, 16.486], [7.249, 3.73, 20.101], [7.245, 9.011, 19.999], [0.145, 8.913, 19.963], [0.267, 5.115, 23.77], [2.019, 3.821, 23.397], [7.212, 7.613, 18.465], [3.781, 6.235, 20.172], [3.679, 8.988, 19.869], [7.268, 10.364, 23.773], [3.685, 0.971, 20.167], [4.07, 7.568, 16.296], [9.02, 5.074, 21.813], [3.97, 3.72, 19.527], [2.019, 10.323, 21.816], [5.519, 5.075, 21.814], [5.519, 2.35, 22.01], [7.34, 0.993, 20.241], [5.519, 3.821, 23.397], [7.268, 6.486, 22.297], [0.34, 5.719, 20.104], [8.46, 6.268, 13.912], [9.337, 3.35, 18.613], [2.019, 2.349, 22.008], [5.556, 1.279, 18.423], [3.768, 2.674, 23.823], [3.768, 1.234, 22.298], [5.601, 4.92, 19.656], [7.269, 7.922, 23.824], [2.017, 5.074, 21.814], [2.019, 9.07, 23.398], [10.302, 8.782, 15.865], [2.475, 5.931, 17.934], [0.267, 6.485, 22.296], [5.519, 9.071, 23.399], [0.267, 1.235, 22.297], [2.018, 7.601, 22.006], [3.768, 10.365, 23.774], [8.822, 0.901, 18.028], [1.679, 3.278, 18.483], [1.855, 9.901, 19.65], [2.943, 6.861, 14.022], [7.267, 1.235, 22.299], [3.768, 6.486, 22.296], [5.457, 10.155, 19.693], [8.172, 9.885, 15.743], [2.64, 5.245, 15.595], [7.274, 6.274, 20.174], [3.074, 2.772, 10.434], [9.46, 5.264, 14.993], [8.926, 6.339, 18.181], [6.568, 4.13, 16.098], [5.596, 7.08, 15.674], [1.852, 8.451, 18.093], [5.528, 6.315, 18.263], [2.959, 8.443, 13.49], [5.071, 1.516, 15.372], [6.48, 2.62, 15.262], [5.503, 8.846, 18.199], [7.084, 7.626, 16.374], [6.511, 5.121, 12.467], [5.826, 0.017, 15.567], [5.944, 7.308, 13.971], [1.949, 0.74, 18.085], [2.895, 10.042, 14.283], [0.171, 6.052, 15.95], [3.051, 0.666, 11.811]]}, "structure_after_r2SCAN": {"cell_angstrom": [10.5, 10.5, 29.0], "elements": "O Si Si O O O Si O O O O Si O Si Si O Si Si O O O Si Si O O O O O O O O O Si O O O Si Si O O O Si O O O O Si O Si O Si O O O O Si O O Si Si O O Si Si O O Si O Si O O O Hf O O Hf O O Hf O O O Hf Hf Hf O O Hf O O Hf O O Hf O O O Hf O O O O O O Hf Hf O O O O O O O O O O O Hf Hf O O O O O O Hf Hf O O Hf O O Hf Hf Hf O O O O Hf O Hf Hf Hf Sr Sr O Ge Ge O Ge Ge O O Ge Ge O O O O O O O O O O", "tags": "1101111001111010111110111011011110010100000000110000011001111100100100001221221122211221221112221111111221112112122212211121221222112222211112211111111111111111111111", "positions_angstrom": [[1.502, 1.789, 13.696], [1.961, 8.3, 9.309], [0.545, 3.571, 8.775], [9.405, 1.604, 13.414], [0.165, 4.549, 9.95], [7.347, 2.481, 12.02], [2.819, 0.847, 13.419], [4.433, 6.752, 5.188], [5.133, 9.379, 5.684], [8.072, 9.312, 10.044], [4.841, 5.481, 9.41], [9.7, 5.542, 10.713], [7.629, 10.371, 12.468], [8.955, 9.348, 6.825], [7.047, 6.481, 13.038], [5.259, 4.156, 5.244], [0.321, 7.984, 11.791], [8.03, 8.998, 11.623], [1.371, 8.404, 12.84], [1.586, 2.474, 9.344], [8.811, 4.58, 11.639], [8.358, 6.497, 8.078], [3.89, 9.894, 11.062], [6.369, 3.547, 17.768], [5.324, 10.387, 10.505], [4.256, 7.725, 7.625], [8.893, 6.446, 9.622], [0.05, 6.395, 11.767], [6.817, 6.023, 8.002], [4.12, 1.692, 13.862], [9.492, 8.759, 12.256], [7.242, 7.615, 11.889], [5.622, 0.93, 9.277], [9.848, 2.943, 7.801], [9.446, 10.3, 8.039], [4.138, 8.72, 12.137], [4.066, 5.213, 5.622], [0.084, 2.274, 14.336], [5.896, 3.523, 7.654], [5.955, 1.586, 5.729], [10.474, 4.151, 5.511], [6.244, 3.152, 6.108], [1.408, 8.662, 7.862], [2.59, 8.597, 5.621], [10.284, 9.016, 5.899], [8.441, 7.936, 7.398], [7.313, 4.018, 11.518], [9.271, 1.015, 10.722], [6.064, 0.06, 6.342], [7.864, 3.404, 5.922], [1.165, 8.214, 6.328], [2.559, 4.74, 5.174], [1.379, 4.453, 7.678], [7.259, 1.184, 9.21], [10.504, 3.941, 14.298], [1.242, 4.994, 6.126], [0.971, 6.608, 6.157], [2.571, 6.775, 9.28], [8.444, 1.28, 12.138], [8.576, 0.24, 9.411], [4.553, 2.104, 9.518], [6.924, 4.097, 9.962], [9.262, 3.897, 6.586], [3.867, 6.323, 8.415], [3.049, 9.382, 9.782], [5.434, 0.229, 7.842], [4.122, 8.143, 6.027], [0.68, 8.387, 10.277], [6.134, 4.733, 8.716], [9.126, 5.378, 7.228], [7.634, 10.082, 6.185], [3.843, 5.244, 7.221], [3.41, 1.667, 18.351], [5.433, 7.095, 21.956], [5.431, 9.818, 21.762], [0.106, 1.516, 17.883], [8.932, 7.094, 21.954], [7.184, 4.609, 23.717], [-0.008, 7.272, 17.833], [8.188, 4.318, 15.853], [8.935, 9.818, 21.762], [0.182, 2.168, 23.767], [8.932, 3.316, 23.344], [8.872, 4.564, 19.658], [7.296, 1.876, 18.635], [3.681, 4.609, 23.717], [8.93, 1.844, 21.954], [3.702, 7.114, 18.303], [3.681, 7.417, 23.769], [7.182, 2.167, 23.772], [8.932, 9.722, 19.63], [0.134, 0.492, 20.002], [0.016, 1.833, 15.898], [8.934, 8.565, 23.346], [0.183, 7.417, 23.768], [0.183, 9.86, 23.719], [8.603, 8.57, 17.826], [2.095, 4.496, 19.524], [5.25, 4.912, 15.453], [3.88, 2.043, 16.492], [7.157, 3.234, 20.088], [7.27, 8.543, 19.862], [-0.007, 8.387, 19.623], [0.181, 4.61, 23.717], [1.933, 3.315, 23.343], [7.046, 7.085, 18.364], [3.681, 5.77, 20.117], [3.623, 8.538, 19.834], [7.182, 9.858, 23.719], [3.568, 0.49, 20.085], [4.068, 7.33, 16.392], [8.934, 4.569, 21.759], [3.87, 3.274, 19.488], [1.933, 9.818, 21.762], [5.433, 4.569, 21.761], [5.433, 1.844, 21.956], [7.239, 0.528, 20.17], [5.433, 3.316, 23.344], [7.182, 5.98, 22.243], [0.254, 5.309, 20.04], [8.455, 6.243, 13.87], [9.261, 2.981, 18.538], [1.933, 1.843, 21.954], [5.468, 0.906, 18.392], [3.682, 2.168, 23.77], [3.682, 0.729, 22.245], [5.512, 4.437, 19.628], [7.183, 7.417, 23.771], [1.931, 4.569, 21.76], [1.932, 8.565, 23.344], [9.867, 9.039, 16.915], [2.287, 5.521, 17.861], [0.181, 5.979, 22.243], [5.433, 8.565, 23.346], [0.181, 0.729, 22.244], [1.932, 7.095, 21.952], [3.682, 9.859, 23.72], [8.748, 0.563, 18.023], [1.564, 2.817, 18.522], [1.826, 9.508, 19.585], [3.268, 6.69, 13.854], [7.181, 0.729, 22.245], [3.682, 5.98, 22.243], [5.389, 9.76, 19.631], [7.585, 9.357, 15.413], [2.353, 5.241, 15.321], [7.163, 5.782, 20.102], [3.076, 2.839, 10.386], [9.387, 5.199, 14.959], [8.918, 6.047, 18.297], [6.51, 3.836, 16.03], [5.419, 6.7, 15.566], [1.867, 8.058, 18.042], [5.411, 5.876, 18.255], [2.997, 8.33, 13.435], [4.978, 1.25, 15.341], [6.473, 2.255, 15.338], [5.489, 8.448, 18.169], [6.964, 7.066, 16.33], [6.474, 5.06, 12.459], [5.504, -0.334, 15.488], [5.973, 7.244, 13.984], [1.85, 0.32, 18.02], [2.789, 9.927, 14.233], [-0.02, 6.162, 15.945], [2.99, 0.58, 11.793]]}, "run_times": ["melt and quench of 2 cells with the learned potential PET-MAD, 64 runs (166 atoms): 2,012 to 7,295 s each on 4 vCPUs (AMD EPYC, Intel Xeon).", "r²SCAN relaxation, 128 runs (166 atoms): 103 to 1,021 s each on 16 vCPUs (AMD EPYC, Intel Xeon).", "HSE06 single point, 4 runs (166 atoms): 735 to 802 s each on 16 vCPUs (AMD EPYC, Intel Xeon)."]}